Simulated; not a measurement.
{"formula": "NiPtF6", "space_group": "R-3", "property": "shifts of the vibrations at Γ with pressure", "method": {"name": "harmonic modes at Γ, from force constants by displacements in r²SCAN+U, in cells with 2% less and more volume, with the shape and atoms relaxed, in the same magnetic order", "program": "The DFT code, with our own scripts for the modes and their slopes", "known_error": "We haven't tested a magnet's slopes against measurement, but in 14 insulators without moments, half of 62 measured slopes, all under 10 cm⁻¹ per GPa, were met within 0.4."}, "notes": ["A Grüneisen parameter is −d ln ν/d ln V, and a slope is that times the frequency over the bulk modulus, both at zero pressure and 0 K.", "In our tests, two codes' Grüneisen parameters differed by up to 0.15 for lines above 170 cm⁻¹, and mostly by up to 0.4 for those from 90 to 150, and none under 90 was compared. For a line near 90 cm⁻¹ that pressure softens fast, they were −5.9 and −4.4.", "Polar modes are taken at their transverse frequencies.", "The values leave out spin–orbit coupling.", "The remaining notes are on the crystal's structure and ground state.", "In our tests on five chlorides and bromides, the gap in r²SCAN with a U was up to 1.5 eV too narrow. We have tested no fluoride, whose gap may be several eV too narrow.", "With spin–orbit coupling a gap in r²SCAN+U is usually too narrow, so it needn't be nearer the real one than the gap without.", "r²SCAN+U can choose the wrong magnetic order, or give one to a crystal that really has none."], "values": {"highest_mode_slope_cm-1_per_GPa": 2.9, "highest_mode_gruneisen_parameter": 0.22, "least_gruneisen_parameter_of_modes_from_50_cm-1": 0.2, "modes": [{"frequency_cm-1": 157, "symmetry": "Eg", "allowed_in": "Raman", "gruneisen_parameter": 2.2, "slope_cm-1_per_GPa": 7.5, "kinetic_energy_and_motion": "F 100%"}, {"frequency_cm-1": 208, "symmetry": "Eu", "allowed_in": "infrared", "gruneisen_parameter": 0.24, "slope_cm-1_per_GPa": 1.1, "kinetic_energy_and_motion": "F 47%, Ni 46%"}, {"frequency_cm-1": 214, "symmetry": "Au", "allowed_in": "infrared", "gruneisen_parameter": 0.67, "slope_cm-1_per_GPa": 3.1, "kinetic_energy_and_motion": "Ni 62%, F 33%"}, {"frequency_cm-1": 227, "symmetry": "Eu", "allowed_in": "infrared", "gruneisen_parameter": 0.2, "slope_cm-1_per_GPa": 1.0, "kinetic_energy_and_motion": "F 64%, Pt 18%, Ni 17%"}, {"frequency_cm-1": 237, "symmetry": "Ag", "allowed_in": "Raman", "gruneisen_parameter": 1.13, "slope_cm-1_per_GPa": 5.7, "kinetic_energy_and_motion": "F 100%"}, {"frequency_cm-1": 253, "symmetry": "Au", "allowed_in": "infrared", "gruneisen_parameter": 0.22, "slope_cm-1_per_GPa": 1.2, "kinetic_energy_and_motion": "F 74%, Pt 24%"}, {"frequency_cm-1": 263, "symmetry": "Ag", "allowed_in": "Raman", "gruneisen_parameter": 2.04, "slope_cm-1_per_GPa": 11.5, "kinetic_energy_and_motion": "F 100%"}, {"frequency_cm-1": 282, "symmetry": "Eg", "allowed_in": "Raman", "gruneisen_parameter": 0.93, "slope_cm-1_per_GPa": 5.6, "kinetic_energy_and_motion": "F 100%"}, {"frequency_cm-1": 366, "symmetry": "Au", "allowed_in": "infrared", "gruneisen_parameter": 1.26, "slope_cm-1_per_GPa": 9.8, "kinetic_energy_and_motion": "F 78%, Ni 19%; stretches Ni–F"}, {"frequency_cm-1": 374, "symmetry": "Eu", "allowed_in": "infrared", "gruneisen_parameter": 0.93, "slope_cm-1_per_GPa": 7.5, "kinetic_energy_and_motion": "F 72%, Ni 20%; stretches Ni–F"}, {"frequency_cm-1": 566, "symmetry": "Au", "allowed_in": "infrared", "gruneisen_parameter": 0.43, "slope_cm-1_per_GPa": 5.2, "kinetic_energy_and_motion": "F 84%, Pt 15%; stretches Pt–F"}, {"frequency_cm-1": 567, "symmetry": "Eu", "allowed_in": "infrared", "gruneisen_parameter": 0.41, "slope_cm-1_per_GPa": 5.0, "kinetic_energy_and_motion": "F 85%; stretches Pt–F"}, {"frequency_cm-1": 582, "symmetry": "Eg", "allowed_in": "Raman", "gruneisen_parameter": 0.34, "slope_cm-1_per_GPa": 4.3, "kinetic_energy_and_motion": "F 100%; stretches Pt–F"}, {"frequency_cm-1": 612, "symmetry": "Ag", "allowed_in": "Raman", "gruneisen_parameter": 0.22, "slope_cm-1_per_GPa": 2.9, "kinetic_energy_and_motion": "F 100%; stretches Pt–F"}], "bulk_modulus_GPa": 47, "percent_change_of_axes_for_1_percent_of_volume": {"a": 0.48, "c": 0.04}}, "structure": {"cell": {"a": 4.925, "c": 13.67}, "sites": [["Ni", "3a", 0, 0, 0], ["Pt", "3b", 0, 0, 0.5], ["F", "18f", 0.0061, 0.35, 0.2492]], "relaxed_in": "r²SCAN+U (U = 2.4 eV on Ni)", "starting_structure": "a measured one from the Crystallography Open Database"}, "ground_state": {"method": "r²SCAN+U", "program": "dft", "energy_above_hull_meV_per_atom": 0, "magnetic_order": "ferromagnetic"}, "notes_on_the_results": {"notes": ["A separate calculation of its harmonic spectrum, by frozen waves, found no imaginary mode at its own wavevectors."]}, "run_times": {"this_property": ["r²SCAN+U relaxation in a fixed cell, 7 runs (8 atoms, 432 k-points, spin-polarised): from 8 s (1 step) to 17 s (5 steps) on 16 vCPUs (AMD EPYC), summing to 83 s.", "r²SCAN+U finite-difference Γ-point phonons with their ground state, 3 runs (8 atoms, 196 k-points, spin-polarised): 52 to 54 s each on 16 vCPUs (AMD EPYC), summing to 2.7 min.", "Together these used 65 vCPU-minutes."]}}